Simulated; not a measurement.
{"formula": "NdMgGa", "space_group": "P-62m", "property": "surface energy and work function", "of": {"face": "(1 0 -1 0)", "terminations": ["Ga, with Nd at 0.58 Å beneath it as cut", "Mg, with NdMgGa at 1.56 Å beneath it as cut"]}, "method": {"name": "r²SCAN on a slab", "program": "our DFT code", "known_error": "In our r²SCAN tests, work functions were 0.2 eV too low on average and up to 0.7 (37 faces of 16 crystals), and five elements' mean surface energies within 21% of measurement; compounds' are untested."}, "notes": ["The surface stress is rough: in our test on one face of a metal, it went from 0.8 to 1.9 N/m with the mesh and the thickness.", "The cut breaks 17.8 Nd–Mg (3.37 to 3.55 Å), 8.9 Mg–Ga (2.88 Å), 8.9 Nd–Ga (3.15 to 3.18 Å) and 5.9 Nd–Nd (3.86 Å) bonds per nm², for the two new faces together.", "The slab's two sides differ, so its energy and stress are their means, and any pair of numbers is in the order of the terminations.", "The slab is bare and stoichiometric. A learned potential (PET-OMat) chose its cut and starting positions, from which r²SCAN relaxed it, with its middle held. A reconstruction may have been missed, and no other thickness was tried.", "The remaining notes are on the crystal's structure and ground state.", "Nd is calculated as trivalent, with its 4f electrons held in the core, so their moment and levels are left out. Its PAW file is pslibrary's, regenerated with an added f projector that was set by agreement with VASP."], "values": {"mean_surface_energy_J_per_m2": 1.26, "work_function_eV": [3.58, 3.4], "mean_tensile_surface_stress_averaged_over_directions_N_per_m": 0.7, "outer_atoms_move_out_from_slab_middle_A": [{"Ga": -0.2}, {"Mg": -0.2}]}, "structure": {"cell": {"a": 7.453, "c": 4.531}, "sites": [["Nd", "3f", 0.423, 0, 0], ["Mg", "3g", 0.7579, 0, 0.5], ["Ga", "1a", 0, 0, 0], ["Ga", "2d", "1/3", "2/3", 0.5]], "relaxed_in": "r²SCAN", "starting_structure": "a measured one from the Crystallography Open Database", "slab": {"atoms": 18, "thickness_A": 12.9, "surface_cell": {"a": 4.53, "b": 7.45, "gamma": 90.0}}}, "ground_state": {"method": "r²SCAN", "program": "our DFT code", "energy_above_hull_meV_per_atom": 0, "magnetic_order_without_4f_moments": "none"}, "notes_on_the_results": {"notes": ["Another cut of this face gives 1.26 J/m², as the mean of its two sides.", "Another cut of this face gives 1.25 J/m²."]}, "run_times": {"this_property": ["The learned potential PET-OMat, first guess at the structure, which DFT may not use (9 atoms): 6 s on 4 vCPUs (AMD EPYC).", "The learned potential PET-OMat, screening and relaxations of candidate slabs, 3 runs (at most 112 atoms): from 23 s (1 face) to 3.0 min (11 faces) on 16 vCPUs, summing to 4.2 min.", "Our DFT code, r²SCAN relaxation in a fixed cell, 5 runs (cell with vacuum): from 12 s (18 atoms, 40 k-points, 4 steps) to 1.8 min (36 atoms, 25 k-points, 4 steps) on 16 vCPUs, summing to 4.8 min.", "Our DFT code, r²SCAN single point, 5 runs (cell with vacuum): from 18 s (18 atoms, 96 k-points) to 3.1 min (36 atoms, 49 k-points) on 16 vCPUs, summing to 6.3 min.", "Our DFT code, r²SCAN single point, 3 runs (9 atoms): from 49 s (960 k-points) to 3.1 min (1,127 k-points) on 4 vCPUs (Intel Xeon), summing to 7.0 min.", "Together these used 4.6 vCPU-hours.", "These runs were for 5 cuts of its faces together."]}}